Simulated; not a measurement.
{"formula": "CdSbS2Br", "space_group": "C2/m", "property": "relaxed structure and formation energy", "method": {"name": "r²SCAN", "program": "dft", "known_error": "On layered and molecular crystals in our tests, it missed measured formation enthalpies by 0.09 eV per atom on average, and without dispersion forces made volumes 4% too large. Its competing phases and elements may have used any of our builds. Put on one zero, their energies agreed within 0.13 meV per atom in nine of ten, but about one magnetic run in fifty ended in another state."}, "notes": ["A learned potential took the relaxation's first steps, and DFT finished it. No distortion of lower symmetry was looked for, except any that an order of spins or orbitals brings, so the crystal may be unstable against one.", "The values with spin–orbit coupling rest on a further run, with no atom moved. All the others leave it out.", "The hull is built from a list of measured and predicted phases of these elements, in the same method. Most of those were relaxed by a learned potential and then loosely by DFT, which in a few left the potential's cell as it was.", "A label such as Cd1 counts that element's sites, in the structure's order.", "Our list of phases has no other structure of this formula, so none was compared.", "The gap in r²SCAN is typically 20 to 30% too narrow, by our tests."], "values": {"formation_energy_eV_per_atom": -0.642, "energy_above_hull_meV_per_atom": 0, "cohesive_energy_eV_per_atom": 2.81, "band_gap_eV": 1.86, "gap_is_direct": false, "least_direct_gap_eV": 1.88, "density_g_per_cm3": 4.97, "volume_Å3_per_atom": 25.28, "magnetic_order": "none", "formation_energy_with_spin_orbit_eV_per_atom": -0.634, "band_gap_with_spin_orbit_eV": 1.82, "least_direct_gap_with_spin_orbit_eV": 1.84, "dimensions_of_bonding": 2, "is_polar": false, "nearest_neighbours_Å": {"Sb–S": 2.48, "Cd–S": 2.62, "Cd–Br": 2.75}, "neighbours": {"Cd1": "6 S (2 at 2.62 and 4 at 2.77 Å) [CdS₆ octahedron, angles 82 to 98°]", "Cd2": "4 Br at 2.75 Å and 2 S at 2.76 Å [CdBr₄S₂ octahedron]", "Sb": "5 S (1 at 2.48, 2 at 2.63 and 2 at 3.00 Å)", "S1": "2 Cd at 2.62 and 2.76 Å and 2 Sb at 2.63 Å", "S2": "3 Sb (1 at 2.48 and 2 at 3.00 Å) and 2 Cd at 2.77 Å", "Br": "2 Cd at 2.75 Å (92° apart)"}, "shortest_distances_of_other_pairs_Å": {"Cd–Sb": 3.88, "Cd–Cd": 3.94, "Sb–Sb": 3.94}, "lowest_mixture_of_other_formulas": [{"formula": "Sb2S3", "space_group": "Pnma", "share_of_atoms": 0.5, "formation_energy_eV_per_atom": -0.304, "structure_is_from": "the Materials Project"}, {"formula": "CdBr2", "space_group": "P6_3mc", "share_of_atoms": 0.3, "formation_energy_eV_per_atom": -1.066, "structure_is_from": "the Materials Project"}, {"formula": "CdS", "space_group": "P6_3mc", "share_of_atoms": 0.2, "formation_energy_eV_per_atom": -0.81, "structure_is_from": "the Materials Project"}], "energy_above_that_mixture_meV_per_atom": -8}, "measured": ["Measured at 293 K: a = 12.938 Å, b = 3.931 Å, c = 9.661 Å and β = 91.11° (Wang et al., Chemistry of Materials, 2006; COD 4001492). The relaxed volume is 2.9% larger. In the measured cell, the relaxed fractional coordinates put every atom within 0.05 Å of its measured place.", "Measured: volume 24.56 Å³/atom (293 K, diffraction)."], "structure": {"cell": {"a": 13.068, "b": 3.941, "c": 9.822, "beta": 91.62}, "sites": [["Cd", "2a", 0, 0, 0], ["Cd", "2c", 0, 0, 0.5], ["Sb", "4i", 0.2886, 0, 0.1847], ["S", "4i", 0.0839, 0, 0.7609], ["S", "4i", 0.3548, 0, 0.9505], ["Br", "4i", 0.3662, 0, 0.5741]], "relaxed_in": "r²SCAN", "before_relaxation": {"source": "a measured one from the Crystallography Open Database", "space_group": "C2/m", "cell": {"a": 12.938, "b": 3.931, "c": 9.661, "beta": 91.11}, "sites": [["Cd", "2a", 0, 0, 0], ["Cd", "2c", 0, 0, 0.5], ["Sb", "4i", 0.2867, 0, 0.1882], ["S", "4i", 0.0846, 0, 0.7588], ["S", "4i", 0.3542, 0, 0.9503], ["Br", "4i", 0.3649, 0, 0.5759]]}}, "notes_on_the_results": {"notes": ["Through its 6 S, Cd1 shares edges with 2 Cd and 6 Sb, and corners with 2 Cd (Cd–S–Cd 132°) and 4 Sb. Through its 2 S and 4 Br, Cd2 shares edges with 2 Cd, and corners with 2 Cd (Cd–S–Cd 132°) and 4 Sb. Through its 5 S, Sb shares edges with 3 Cd and 4 Sb, and corners with 4 Cd.", "The strongest bonds, judged by their lengths, form layers, and the shortest contact between those is Sb–S at 3.00 Å. The longer bonds between the layers would make it count as three-dimensional if all were about 0.1 Å shorter, so calling it layered says little about how firmly the layers hold.", "The formation energy is relative to hcp Cd, rhombohedral Sb, orthorhombic S₈ and solid Br₂.", "The relaxed crystal is itself among the listed phases, one from the Materials Project, and the Materials Project or the COD lists a sample in its space group.", "No moments survive from a start with parallel spins.", "The band gap is indirect, from a point near k = (0.96, 0, 0.12) to a point near k = (0.67, 0, −0.01). At their nearest, the two edges' k-points lie 0.17 Å⁻¹ apart. The least direct gap lies at the zone-boundary point k = (1, 0, 0). Here k is in the reciprocal axes of the conventional cell."]}, "run_times": {"relaxation_and_ground_state": ["r²SCAN single point, 2 runs (10 atoms): 11 s (40 k-points, spin-polarised) and 11 s (24 k-points) on 4 vCPUs (AMD EPYC).", "r²SCAN relaxation (10 atoms, 40 k-points, 8 steps): 38 s on 4 vCPUs (AMD EPYC).", "r²SCAN relaxation (10 atoms, 160 k-points, 2 steps): 10 s on 16 vCPUs (AMD EPYC).", "r²SCAN single point with band energies (10 atoms, 40 k-points, bands at 88 k-points): 6 s on 16 vCPUs (AMD EPYC).", "r²SCAN single point with band energies, 3 runs (10 atoms, 40 k-points): from 12 s (bands at 33 k-points) to 16 s (bands at 22 k-points) on 4 vCPUs (AMD EPYC), summing to 41 s.", "r²SCAN+SOC single point with band energies (10 atoms, 24 k-points, bands at 13 k-points): 9 s on 16 vCPUs (AMD EPYC).", "Together these used 13 vCPU-minutes."]}}